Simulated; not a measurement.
{"formula": "BaErF5", "space_group": "C2/c", "property": "effective masses", "method": {"name": "r²SCAN without spin–orbit coupling or phonons, as the bare bands' conductivity masses, averaged over each edge's carriers at 300 K", "program": "Our DFT code and BoltzTraP2 26.3.1"}, "notes": ["A carrier's mass is the harmonic mean over directions.", "The distance to the next band is the least at one k-point, among the states within 0.1 eV of the edge.", "A density-of-states mass gives the effective density of states at 300 K, and can lie under the conductivity mass where a band isn't parabolic.", "Real 4f levels, which are left out, can lie within the gap, and then take the place of a band edge.", "The remaining notes are on the crystal's structure and ground state.", "Er is calculated as trivalent, with its 4f electrons held in the core, so their moment and levels are left out. Its PAW file is pslibrary's, regenerated with an added f projector that was set by agreement with VASP.", "The gap in r²SCAN is usually too narrow, but the 4f levels that are left out, above all Pr's and Tb's, can really lie inside a wide gap, and make the real one narrower still."], "caution": "Some of these results are doubtful; see the notes after them.", "structure": {"cell": {"a": 4.399, "b": 16.045, "c": 5.815, "beta": 92.62}, "sites": [["Ba", "4e", 0, 0.1717, 0.25], ["Er", "4e", 0, 0.4267, 0.25], ["F", "4e", 0, 0.8835, 0.25], ["F", "8f", 0.0116, 0.3175, 0.0131], ["F", "8f", 0.226, 0.4665, 0.5915]], "relaxed_in": "r²SCAN", "starting_structure": "a calculated one from the Alexandria database"}, "values": {"electron_mass_mₑ": 0.71, "electron_masses_by_direction_mₑ": {"along b": 0.64, "at 5° from the normal to the bc plane": 0.7, "at 5° from c": 0.8}, "electron_density_of_states_mass_mₑ": 0.67, "effective_density_of_conduction_states_at_300_K_per_cm3": 1.4e+19, "conduction_bottom_at": "Γ", "distance_to_the_next_conduction_band_eV": 0.45, "hole_mass_mₑ": 6.4, "hole_masses_by_direction_mₑ": {"normal to the bc plane": 3.5, "along c": 7.6, "along b": 20}, "hole_density_of_states_mass_mₑ": 5.5, "effective_density_of_valence_states_at_300_K_per_cm3": 3.3e+20, "valence_top_at": "Γ", "distance_to_the_next_valence_band_eV": 0.03}, "ground_state": {"method": "r²SCAN", "program": "our DFT code", "energy_above_hull_meV_per_atom": 6, "magnetic_order_without_4f_moments": "none"}, "notes_on_the_results": {"on_the_method": {"known_error": "We have no test on bands as narrow as its holes', whose masses depend strongly on the functional, and whose real carriers often hop as small polarons."}}, "run_times": {"this_property": ["Our DFT code, r²SCAN single point with band energies, 5 runs (14 atoms, 48 k-points): from 7 s (bands at 140 k-points) to 17 s (bands at 320 k-points) on 16 vCPUs (Intel Xeon), summing to 65 s.", "BoltzTraP2, band interpolation and Boltzmann transport (14 atoms, 10 bands, 491 irreducible k-points): 10 s on 4 vCPUs (AMD EPYC).", "Together these used 18 vCPU-minutes."]}}